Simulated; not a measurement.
{"formula": "TiRu", "space_group": "Pm-3m", "property": "relaxed structure and ground state", "method": {"name": "r²SCAN+rVV10", "program": "dft", "in_general": "The crystal is relaxed with density functional theory in a plane-wave PAW code, using r²SCAN+rVV10, with spin. That is r²SCAN, a meta-GGA functional, with the nonlocal rVV10 term for dispersion forces. DFT starts from a learned potential's guess (PET-MAD or PET-OMat) where that lies near the starting structure, and from the starting structure too where the guess goes far. A few collinear magnetic orders are tried wherever a moment survives, and the relaxation keeps the starting symmetry unless such an order lowers it. All this is at 0 K, for perfectly ordered crystals, without zero-point energy, spin–orbit coupling or a Hubbard U."}, "values": {"volume_Å3_per_atom": 14.3, "density_g_per_cm3": 8.65, "formation_energy_eV_per_atom": -0.836, "cohesive_energy_eV_per_atom": 6.64, "band_gap_eV": 0.0, "magnetic_order": "none"}, "structure": {"cell": {"a": 3.058}, "sites": [["Ti", "1a", 0, 0, 0], ["Ru", "1b", 0.5, 0.5, 0.5]], "relaxed_in": "r²SCAN+rVV10", "starting_structure": "a measured one from the Crystallography Open Database", "before_relaxation": {"space_group": "Pm-3m", "cell": {"a": 3.07}, "sites": [["Ti", "1a", 0, 0, 0], ["Ru", "1b", 0.5, 0.5, 0.5]]}}, "measured": ["Measured at an unlisted temperature: a = 3.070 Å (Russian Metallurgy, page 155, 1973; COD 1537946). The relaxed volume is 1.2% smaller."], "notes_on_the_results": {"notes": ["Relaxed TiRu: space group Pm-3m, 2 atoms in the primitive cell, 14.30 Å³ per atom, 8.65 g/cm³", "Neighbours: Ti has 8 Ru at 2.65 Å and 6 Ti at 3.06 Å. Ru has 8 Ti at 2.65 Å and 6 Ru at 3.06 Å.", "Formation energy: −0.836 eV per atom, from ω-Ti (space group P6/mmm, lower in r²SCAN+rVV10 than its usual form) and hcp Ru (space group P6_3/mmc).", "Cohesive energy: 6.64 eV per atom, from free atoms. The elements' own are Ti 4.92, Ru 6.69. The calculated values leave out spin–orbit coupling.", "Magnetism: no moments. No lower state came from starting with parallel spins.", "Band gap (r²SCAN+rVV10): none, so it is a metal. Its electrons could fill whole bands, but these overlap the next by at least 1.85 eV. The density of states at the Fermi level, averaged over about 0.1 eV, is 0.22 per eV per atom."]}, "run_times": {"this_calculation": ["r²SCAN+rVV10 single point, 4 runs (2 atoms): from 2 s (2,048 k-points, light settings) to 3 s (2,048 k-points, spin-polarised, light settings) on 4 vCPUs, summing to 11 s.", "r²SCAN+rVV10 relaxation, 2 runs (2 atoms): 4 s (3,456 k-points, 5 steps) and 6 s (6,750 k-points, 4 steps) on 4 vCPUs (Intel Xeon).", "r²SCAN+rVV10 single point with band energies (2 atoms, 1,458 k-points, bands at 248 k-points): 3 s on 4 vCPUs (Intel Xeon).", "Together these used 96 vCPU-seconds."]}}